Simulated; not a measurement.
{"formula": "La2TiO5", "space_group": "Pnma", "property": "band gap under pressure", "method": {"name": "r²SCAN, from cells of slightly less and more volume with the shape and atoms relaxed, at 0 K", "program": "dft", "known_error": "In our tests of r²SCAN on nine mostly stiff crystals without moments, the gap's dE/d ln V was on average 1.0 eV from the measured one and its dE/dP 7 meV per GPa, though a soft crystal's error per GPa can be many times that."}, "notes": ["The remaining notes are on the crystal's structure and ground state.", "In a wide-gap oxide of Ti, V, Nb, Ta, Mo or W, the gap in r²SCAN is typically 0 to 15% below the measured edge of absorption, by our tests."], "caution": "Some of these results are doubtful; see the notes after them.", "structure": {"cell": {"a": 11.037, "b": 3.929, "c": 11.432}, "sites": [["La", "4c", 0.096, 0.25, 0.2157], ["La", "4c", 0.1364, 0.25, 0.5607], ["Ti", "4c", 0.1934, 0.25, 0.8722], ["O", "4c", 0.0384, 0.25, 0.83], ["O", "4c", 0.2264, 0.25, 0.0337], ["O", "4c", 0.2618, 0.25, 0.3758], ["O", "4c", 0.281, 0.25, 0.7298], ["O", "4c", 0.4915, 0.25, 0.102]], "relaxed_in": "r²SCAN", "starting_structure": "a measured one from the Crystallography Open Database"}, "values": {"gap_slope_with_pressure_meV_per_GPa": 9.6, "gap_slope_with_log_volume_eV": -1.18, "least_direct_gap_slope_with_log_volume_eV": -1.45, "hydrostatic_bulk_modulus_GPa": 123}, "ground_state": {"method": "r²SCAN", "program": "dft", "energy_above_hull_meV_per_atom": 0, "band_gap_eV": 3.84, "magnetic_order": "none"}, "notes_on_the_results": {"notes": ["With 2% less and more volume (steps of 0.02 in ln V), and the shape and atoms relaxed, the pressure changes by +2.59 and −2.35 GPa, which is a bulk modulus of 123 GPa. Each 1% of volume changes a by 0.34%, b by 0.19% and c by 0.47%.", "The r²SCAN gap changes by +25 meV when squeezed and by −22 meV when stretched, so dE/d ln V is −1.18 eV and dE/dP is 9.6 meV per GPa.", "The least direct gap changes by +29 meV when squeezed and by −29 meV when stretched, so its dE/d ln V is −1.45 eV and its dE/dP is 11.7 meV per GPa.", "Its elastic constants didn't settle whether the structure is mechanically stable, and these results are for it with its symmetry kept."]}, "run_times": {"this_property": ["r²SCAN relaxation in a fixed cell, 8 runs (32 atoms, 90 k-points): from 26 s (2 steps) to 3.7 min (7 steps) on 16 vCPUs, summing to 12 min.", "r²SCAN single point with band energies, 3 runs (32 atoms, 20 k-points, bands at 26 k-points): 11 to 20 s each on 16 vCPUs (AMD EPYC), summing to 44 s.", "Together these used 3.3 vCPU-hours."]}}